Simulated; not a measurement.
{"formula": "Ca5Bi", "space_group": "Cmmm", "property": "plasma frequency and Fermi velocity", "method": {"name": "r²SCAN", "program": "The DFT code and BoltzTraP2 26.3.1", "known_error": "In our tests on 28 metals, its plasma frequencies missed the measured ones by 13% in the median and were mostly too high, most of all in the magnets Fe and FeSn, at 1.7 and 2.6 times the measured."}, "notes": ["BoltzTraP2 interpolated the bands from 440 irreducible k-points. The sums over the Fermi surface are at 300 K, without spin–orbit coupling. The plasma frequency is Drude's, unscreened. All electrons are taken to have one mean free path λ, which isn't calculated. Correlations that make electrons heavier are left out."], "structure": {"cell": {"a": 4.89, "b": 16.621, "c": 5.323}, "sites": [["Ca", "2a", 0, 0, 0], ["Ca", "4i", 0, 0.3317, 0], ["Ca", "4j", 0, 0.1518, 0.5], ["Bi", "2c", 0.5, 0, 0.5]], "relaxed_in": "r²SCAN", "starting_structure": "a calculated one from the Alexandria database"}, "values": {"plasma_frequency_eV": 2.72, "rms_fermi_velocity_1e5_m_per_s": 4.01, "resistivity_times_mean_free_path_1e-16_ohm_m2": 29.1, "lowest_plasma_frequency_eV": 2.28, "highest_plasma_frequency_eV": 3.1, "resistivity_times_mean_free_path_along_best_axis_1e-16_ohm_m2": 25.0, "resistivity_times_mean_free_path_along_worst_axis_1e-16_ohm_m2": 41.6}, "ground_state": {"method": "r²SCAN", "program": "dft", "energy_above_hull_meV_per_atom": 114, "magnetic_order": "none"}, "notes_on_the_results": {"notes": ["The plasma frequency is 3.10 eV along a, 2.70 along b and 2.28 along c, with a root mean square of 2.72. On their own k-mesh, these sums have 0.63 states per eV and atom at the Fermi level.", "The resistivity times λ is 25.0 × 10⁻¹⁶ Ω m² along b, 25.7 along a and 41.6 along c, with a harmonic mean of 29.1."]}, "run_times": {"this_property": ["r²SCAN single point with band energies (6 atoms, 216 k-points, bands at 84 k-points): 14 s on 4 vCPUs (AMD EPYC).", "r²SCAN single point with band energies, 4 runs (6 atoms, 216 k-points): from 8 s (bands at 170 k-points) to 11 s (bands at 440 k-points) on 16 vCPUs (AMD EPYC), summing to 37 s.", "BoltzTraP2, band interpolation and Boltzmann transport, 3 runs (6 atoms, 4 bands): from 3 s (84 irreducible k-points) to 3 s (440 irreducible k-points) on 4 vCPUs (Intel Xeon), summing to 9 s.", "Together these used 11 vCPU-minutes."]}}